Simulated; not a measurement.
{"formula": "YIn2SnSe4", "space_group": "P2/m", "property": "optical response and colour of a metal", "method": {"name": "r²SCAN+rVV10", "program": "dft", "known_error": "In our tests on 21 metals, its reflectance near 633 nm missed the measured one by 4 percentage points in the median, but by 19 to 28 in copper, TiN and AuAl₂, and in an earlier test by 38 in VN."}, "notes": ["The spectrum is that of independent particles, without local fields or spin–orbit coupling. The free electrons' damping isn't calculated, but taken as 0.1 eV. The transitions between bands are smeared by 0.1 eV, and their lifetimes, which would smooth peaks and dips, are left out.", "A reflectance is a flat surface's at normal incidence, and the colour is that of its mirror reflection in daylight. They and ε are means over polarisations. The film is free-standing and has that mean ε, and the sunlight is AM1.5G. The sphere is far smaller than the wavelength, and a value for a range is a mean over photon energy.", "The lowest plasmon is taken as the first energy at which ε₁ rises through zero with an ε₂ under 2, or under 5 if that zero is sharp. The strongest peak of energy loss can lie far higher. Over 8 eV ε₁ often grazes zero, so the plasmon can be many eV wide, and another zero could have counted. Its energy hasn't been tested against measurement."], "structure": {"cell": {"a": 7.409, "b": 4.096, "c": 7.469, "beta": 108.43}, "sites": [["Y", "1a", 0, 0, 0], ["In", "1f", 0, 0.5, 0.5], ["In", "1g", 0.5, 0, 0.5], ["Sn", "1e", 0.5, 0.5, 0], ["Se", "2m", 0.2365, 0, 0.7578], ["Se", "2n", 0.2282, 0.5, 0.227]], "relaxed_in": "r²SCAN+rVV10", "starting_structure": "a calculated one from the Alexandria database"}, "values": {"unscreened_plasma_energy_of_free_electrons_eV": 2.55, "least_unscreened_plasma_energy_over_polarisations_eV": 1.43, "polarisation_of_plasmon_and_onset": "in the direction in which the crystal conducts best", "lowest_plasmon_eV": 14.95, "interband_onset_eV": null, "reflectance_percent": {"450 nm": 41, "550 nm": 41, "633 nm": 37, "650 nm": 36}, "permittivity_at_633_nm": {"ε1": 14, "ε2": 7.5}, "interband_ε2": {"0.5 eV": 14, "0.75 eV": 13, "1 eV": 9.2, "1.25 eV": 4.6, "1.5 eV": 3.9, "2 eV": 7.9, "3 eV": 13, "5 eV": 10}, "colour_CIELAB": {"L*": 69, "a*": -3, "b*": -1, "C*": 3}, "sunlight_absorbed_by_an_opaque_piece_percent": 62, "daylight_through_a_10_nm_film_percent": 34, "width_of_hyperbolic_range_eV": 0.0, "absorption_of_a_small_sphere_in_water_um2_per_um3": {"400 to 700 nm": 8.8, "700 to 1350 nm": 6.2}, "mean_interband_ε2_from_800_to_2500_nm": 8.7}, "ground_state": {"method": "r²SCAN+rVV10", "program": "dft", "energy_above_hull_meV_per_atom": 126, "magnetic_order": "none"}, "notes_on_the_results": {"notes": ["The free electrons' plasma energy is 2.55 eV (3.1 along b, 2.8 at 52° from c and 1.4 at 33° from a). The plasmon is given for light polarised in the direction in which the crystal conducts best. That polarisation's ε₁ first rises through zero at 1.25 eV, but with an ε₂ of 6.7 that is too damped to count as a plasmon. The lowest zero that is sharp, or has little loss, is the plasmon at 14.95 eV.", "Up to 8 eV, the mean ε₂ of the transitions between bands has a local peak of 15 at 3.5 eV. For light polarised in the direction in which the crystal conducts best, the ε₂ of the transitions between bands is already over 1 at 0.3 eV, the lowest energy that is looked at, so no onset is given. A clear window, in which it stays under 1 just above the plasmon, is looked for only where the plasmon lies under 5 eV.", "At 633 nm, depending on the polarisation, the reflectance runs from 31 to 40%, a contrast of 9 points.", "Between 0.5 and 5 eV, a small sphere of it in water absorbs with its most prominent peak at 1.14 eV, where its cross-section for each volume is 8.8 μm² per μm³ and ε is 1.2 + 7.4i for the polarisation that absorbs most. By 5 eV that cross-section has risen further, to 52. The sphere's plasmon needs ε₁ near −3.5 and a small ε₂.", "From 0.43 eV to 1.24 eV, ε₁ is negative for one polarisation and positive for another, and that is the widest of several such stretches. But to count as hyperbolic it has to be larger in size than ε₂ in both, and no such range is 0.05 eV wide. Within that stretch it comes nearest at 0.59 eV, where ε is −14 + 15i along b and 8.4 + 9.1i at 32° from a."]}, "run_times": {"this_property": ["r²SCAN+rVV10 single point with independent-particle optics (8 atoms, 294 k-points, 147-point k-mesh for the optics, 123 bands, k·p interpolation between the k-points): 31 s on 16 vCPUs (AMD EPYC)."]}}